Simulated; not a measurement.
{"material": "amorphous Ta₀.₆Nb₀.₄O₁.₅₂N₀.₆₅ on GaN", "family": "amorphous insulators on GaN and silicon carbide", "design": {"channel": "GaN", "host": "Ta", "guest": "Nb", "share": 0.4, "nitrogen": 0.3}, "what": "one periodic stack of amorphous Ta₀.₆Nb₀.₄O₁.₅₂N₀.₆₅ and GaN(0001), with two interfaces", "formula": "Ga120Nb14Ta21H18N145O59", "method": "Quenched from the melt with the learned potential PET-MAD, and partly relaxed in r²SCAN with the channel's inner planes held. The barriers use this stack's line-up, HSE06 edges for the channel, and dielectric-dependent PBE0 edges for the vibrating glass. The channel is two mirrored halves, whose backs are capped with hydrogen and face each other across a gap.", "check_against_measurements": {"summary": "Barriers for holes were compared with 18 photoemission values from three groups, mostly of simple oxides on GaN. A change of insulator within one group's values was 0.63 eV off, against 1.03 eV for predicting no change, but among the metal oxides alone it was hardly better than predicting no change. Barriers for electrons failed the same check (1.6 eV off, no better than no change), and oxynitrides, the interface's own dipole and the other properties are unchecked.", "properties": {"barrier for holes": {"bar": "missed, with an error in a change of 0.63 eV, where 0.5 was allowed and predicting no change gives 1.03", "least_change_taken_as_resolved": "0.65 eV"}}, "failed": {"barrier for electrons": "an error in a change of 1.63 eV, against a bar of 0.50 and 1.60 for predicting no change"}}, "known_limit": "Against 12 measured cases on GaN and SiC, ten of this method's conduction edges were within about 0.8 eV, as often high as low. MgO's was about 3 eV too low, and that of an oxide of Al and Ti 1.5 eV too high. So a change in the barrier for electrons between insulators was no better than predicting none.", "caveats": ["By our own rule, a cell is partly crystallised if its cations' strongest Bragg peak is over half a perfect crystal's. Glassy ones have 0.15 to 0.4 of it, and some lie between.", "The hybrid's gaps of these glasses can miss those of real films by about 2 eV either way. Silica's is 9.9 eV against a measured 8.9 (Afanas'ev and Stesmans, 2000), and MgO's barriers on GaN are 2.3 eV for holes and 0.1 for electrons, against a measured 1.2 and 2.8 (Supardan and colleagues, 2019)."], "against_photoemission": "This very pair wasn't compared. In the check's Ta₂O₅ on GaN, the insulator's conduction edge over the channel's valence edge is 0.78 eV above one group's measured value, and the barrier for holes is 0.44 eV above one group's measured value. Nitrogen moves the valence edge, and this design may miss by another amount.", "quench_ps": 13.8, "partly_crystallised": false, "strongest_bragg_peak_of_the_cations": 0.244, "barriers_ev": {"electrons": 0.181, "holes": 0.165}, "r2scan_gap_at_one_k_point_ev": 2.158, "largest_force_left_ev_angstrom": 0.108, "structure_from_learned_potential": {"lattice_angstrom": [[9.567, 5.524, 0.0], [-9.567, 5.524, 0.0], [0.0, 0.0, 46.545]], "sites_fractional": [["Ga", 0.005, 0.5048, 0.6034], ["Ga", 0.1694, 0.841, 0.6011], ["Ga", 0.999, 0.0064, 0.6034], ["Ga", 0.1655, 0.3351, 0.6007], ["Ga", 0.337, 0.6705, 0.6024], ["Ga", 0.3297, 0.1684, 0.6033], ["Ga", 0.5017, 0.5031, 0.6022], ["Ga", 0.6722, 0.8409, 0.6051], ["Ga", 0.4981, 0.006, 0.6033], ["Ga", 0.6652, 0.3346, 0.5988], ["Ga", 0.8377, 0.6713, 0.6035], ["Ga", 0.8293, 0.1693, 0.6032], ["N", 0.1707, 0.6719, 0.5886], ["N", 0.335, 0.0062, 0.5882], ["N", 0.1655, 0.1681, 0.5883], ["N", 0.3362, 0.5034, 0.5884], ["N", 0.5037, 0.8395, 0.5909], ["N", 0.4961, 0.334, 0.5885], ["N", 0.6701, 0.6729, 0.5901], ["N", 0.8336, 0.0052, 0.5889], ["N", 0.6644, 0.1674, 0.5878], ["N", 0.8369, 0.5038, 0.5889], ["N", 0.9988, 0.8389, 0.5892], ["N", 0.9965, 0.3355, 0.589], ["Ga", 0.1672, 0.667, 0.5469], ["Ga", 0.3341, 0.0013, 0.5468], ["Ga", 0.1664, 0.1661, 0.5468], ["Ga", 0.334, 0.5005, 0.5467], ["Ga", 0.5011, 0.8345, 0.5479], ["Ga", 0.4983, 0.3329, 0.5467], ["Ga", 0.6676, 0.6682, 0.5477], ["Ga", 0.8334, 0.0005, 0.5473], ["Ga", 0.6664, 0.1659, 0.5465], ["Ga", 0.8349, 0.5013, 0.5469], ["Ga", 0.9994, 0.8343, 0.5472], ["Ga", 0.9988, 0.3334, 0.5471], ["N", 0.0, 0.5, 0.5333], ["N", 0.1667, 0.8333, 0.5333], ["N", 0.0, 0.0, 0.5333], ["N", 0.1667, 0.3333, 0.5333], ["N", 0.3333, 0.6667, 0.5333], ["N", 0.3333, 0.1667, 0.5333], ["N", 0.5, 0.5, 0.5333], ["N", 0.6667, 0.8333, 0.5333], ["N", 0.5, 0.0, 0.5333], ["N", 0.6667, 0.3333, 0.5333], ["N", 0.8333, 0.6667, 0.5333], ["N", 0.8333, 0.1667, 0.5333], ["Ga", 0.0, 0.5, 0.4912], ["Ga", 0.1667, 0.8333, 0.4912], ["Ga", 0.0, 0.0, 0.4912], ["Ga", 0.1667, 0.3333, 0.4912], ["Ga", 0.3333, 0.6667, 0.4912], ["Ga", 0.3333, 0.1667, 0.4912], ["Ga", 0.5, 0.5, 0.4912], ["Ga", 0.6667, 0.8333, 0.4912], ["Ga", 0.5, 0.0, 0.4912], ["Ga", 0.6667, 0.3333, 0.4912], ["Ga", 0.8333, 0.6667, 0.4912], ["Ga", 0.8333, 0.1667, 0.4912], ["N", 0.1667, 0.6667, 0.4775], ["N", 0.3333, 1.0, 0.4775], ["N", 0.1667, 0.1667, 0.4775], ["N", 0.3333, 0.5, 0.4775], ["N", 0.5, 0.8333, 0.4775], ["N", 0.5, 0.3333, 0.4775], ["N", 0.6667, 0.6667, 0.4775], ["N", 0.8333, 1.0, 0.4775], ["N", 0.6667, 0.1667, 0.4775], ["N", 0.8333, 0.5, 0.4775], ["N", 0.0, 0.8333, 0.4775], ["N", 1.0, 0.3333, 0.4775], ["Ga", 0.1667, 0.6667, 0.4354], ["Ga", 0.3333, 1.0, 0.4354], ["Ga", 0.1667, 0.1667, 0.4354], ["Ga", 0.3333, 0.5, 0.4354], ["Ga", 0.5, 0.8333, 0.4354], ["Ga", 0.5, 0.3333, 0.4354], ["Ga", 0.6667, 0.6667, 0.4354], ["Ga", 0.8333, 1.0, 0.4354], ["Ga", 0.6667, 0.1667, 0.4354], ["Ga", 0.8333, 0.5, 0.4354], ["Ga", 0.0, 0.8333, 0.4354], ["Ga", 1.0, 0.3333, 0.4354], ["N", 0.0, 0.5, 0.4217], ["N", 0.1667, 0.8333, 0.4217], ["N", 0.0, 0.0, 0.4217], ["N", 0.1667, 0.3333, 0.4217], ["N", 0.3333, 0.6667, 0.4217], ["N", 0.3333, 0.1667, 0.4217], ["N", 0.5, 0.5, 0.4217], ["N", 0.6667, 0.8333, 0.4217], ["N", 0.5, 0.0, 0.4217], ["N", 0.6667, 0.3333, 0.4217], ["N", 0.8333, 0.6667, 0.4217], ["N", 0.8333, 0.1667, 0.4217], ["Ga", 0.0, 0.5, 0.3796], ["Ga", 0.1667, 0.8333, 0.3796], ["Ga", 0.0, 0.0, 0.3796], ["Ga", 0.1667, 0.3333, 0.3796], ["Ga", 0.3333, 0.6667, 0.3796], ["Ga", 0.3333, 0.1667, 0.3796], ["Ga", 0.5, 0.5, 0.3796], ["Ga", 0.6667, 0.8333, 0.3796], ["Ga", 0.5, 0.0, 0.3796], ["Ga", 0.6667, 0.3333, 0.3796], ["Ga", 0.8333, 0.6667, 0.3796], ["Ga", 0.8333, 0.1667, 0.3796], ["N", 0.1667, 0.6667, 0.3659], ["N", 0.3333, 1.0, 0.3659], ["N", 0.1667, 0.1667, 0.3659], ["N", 0.3333, 0.5, 0.3659], ["N", 0.5, 0.8333, 0.3659], ["N", 0.5, 0.3333, 0.3659], ["N", 0.6667, 0.6667, 0.3659], ["N", 0.8333, 1.0, 0.3659], ["N", 0.6667, 0.1667, 0.3659], ["N", 0.8333, 0.5, 0.3659], ["N", 0.0, 0.8333, 0.3659], ["N", 1.0, 0.3333, 0.3659], ["H", 0.3333, 1.0, 0.3439], ["H", 0.1667, 0.1667, 0.3439], ["H", 0.3333, 0.5, 0.3439], ["H", 0.5, 0.8333, 0.3439], ["H", 0.6667, 0.6667, 0.3439], ["H", 0.6667, 0.1667, 0.3439], ["H", 0.8333, 0.5, 0.3439], ["H", 0.0, 0.8333, 0.3439], ["H", 1.0, 0.3333, 0.3439], ["Ga", 0.002, 0.5047, 0.0013], ["Ga", 0.1733, 0.8349, 0.0005], ["Ga", 0.9961, 0.0007, 0.0001], ["Ga", 0.1633, 0.3342, 0.0007], ["Ga", 0.3345, 0.6639, 0.0031], ["Ga", 0.3273, 0.167, 0.9976], ["Ga", 0.5024, 0.4997, 0.0007], ["Ga", 0.665, 0.832, 0.0022], ["Ga", 0.5045, 0.0014, 0.998], ["Ga", 0.6618, 0.3391, 0.9979], ["Ga", 0.8322, 0.6592, 0.9961], ["Ga", 0.8312, 0.1707, 0.9994], ["N", 0.168, 0.6665, 0.0147], ["N", 0.338, 0.0051, 0.0121], ["N", 0.1623, 0.1672, 0.014], ["N", 0.333, 0.4967, 0.0147], ["N", 0.4998, 0.8342, 0.0147], ["N", 0.4934, 0.3293, 0.0137], ["N", 0.6698, 0.6672, 0.0132], ["N", 0.8305, 0.0036, 0.0141], ["N", 0.6665, 0.1708, 0.0128], ["N", 0.8374, 0.4997, 0.0144], ["N", 0.0022, 0.8347, 0.0127], ["N", 0.9979, 0.3353, 0.0136], ["Ga", 0.1662, 0.6665, 0.0565], ["Ga", 0.3347, 0.0016, 0.0548], ["Ga", 0.1666, 0.1665, 0.0556], ["Ga", 0.3336, 0.499, 0.0563], ["Ga", 0.5005, 0.8345, 0.0562], ["Ga", 0.4992, 0.3321, 0.0553], ["Ga", 0.6679, 0.6663, 0.0554], ["Ga", 0.8336, 0.0012, 0.0559], ["Ga", 0.6667, 0.1676, 0.0549], ["Ga", 0.8334, 0.5001, 0.0556], ["Ga", 0.9997, 0.833, 0.0549], ["Ga", 0.9994, 0.3334, 0.0559], ["N", 0.0, 0.5, 0.0695], ["N", 0.1667, 0.8333, 0.0695], ["N", 0.0, 0.0, 0.0695], ["N", 0.1667, 0.3333, 0.0695], ["N", 0.3333, 0.6667, 0.0695], ["N", 0.3333, 0.1667, 0.0695], ["N", 0.5, 0.5, 0.0695], ["N", 0.6667, 0.8333, 0.0695], ["N", 0.5, 0.0, 0.0695], ["N", 0.6667, 0.3333, 0.0695], ["N", 0.8333, 0.6667, 0.0695], ["N", 0.8333, 0.1667, 0.0695], ["Ga", 0.0, 0.5, 0.1116], ["Ga", 0.1667, 0.8333, 0.1116], ["Ga", 0.0, 0.0, 0.1116], ["Ga", 0.1667, 0.3333, 0.1116], ["Ga", 0.3333, 0.6667, 0.1116], ["Ga", 0.3333, 0.1667, 0.1116], ["Ga", 0.5, 0.5, 0.1116], ["Ga", 0.6667, 0.8333, 0.1116], ["Ga", 0.5, 0.0, 0.1116], ["Ga", 0.6667, 0.3333, 0.1116], ["Ga", 0.8333, 0.6667, 0.1116], ["Ga", 0.8333, 0.1667, 0.1116], ["N", 0.1667, 0.6667, 0.1254], ["N", 0.3333, 1.0, 0.1254], ["N", 0.1667, 0.1667, 0.1254], ["N", 0.3333, 0.5, 0.1254], ["N", 0.5, 0.8333, 0.1254], ["N", 0.5, 0.3333, 0.1254], ["N", 0.6667, 0.6667, 0.1254], ["N", 0.8333, 1.0, 0.1254], ["N", 0.6667, 0.1667, 0.1254], ["N", 0.8333, 0.5, 0.1254], ["N", 0.0, 0.8333, 0.1254], ["N", 1.0, 0.3333, 0.1254], ["Ga", 0.1667, 0.6667, 0.1674], ["Ga", 0.3333, 1.0, 0.1674], ["Ga", 0.1667, 0.1667, 0.1674], ["Ga", 0.3333, 0.5, 0.1674], ["Ga", 0.5, 0.8333, 0.1674], ["Ga", 0.5, 0.3333, 0.1674], ["Ga", 0.6667, 0.6667, 0.1674], ["Ga", 0.8333, 1.0, 0.1674], ["Ga", 0.6667, 0.1667, 0.1674], ["Ga", 0.8333, 0.5, 0.1674], ["Ga", 0.0, 0.8333, 0.1674], ["Ga", 1.0, 0.3333, 0.1674], ["N", 0.0, 0.5, 0.1811], ["N", 0.1667, 0.8333, 0.1811], ["N", 0.0, 0.0, 0.1811], ["N", 0.1667, 0.3333, 0.1811], ["N", 0.3333, 0.6667, 0.1811], ["N", 0.3333, 0.1667, 0.1811], ["N", 0.5, 0.5, 0.1811], ["N", 0.6667, 0.8333, 0.1811], ["N", 0.5, 0.0, 0.1811], ["N", 0.6667, 0.3333, 0.1811], ["N", 0.8333, 0.6667, 0.1811], ["N", 0.8333, 0.1667, 0.1811], ["Ga", 0.0, 0.5, 0.2232], ["Ga", 0.1667, 0.8333, 0.2232], ["Ga", 0.0, 0.0, 0.2232], ["Ga", 0.1667, 0.3333, 0.2232], ["Ga", 0.3333, 0.6667, 0.2232], ["Ga", 0.3333, 0.1667, 0.2232], ["Ga", 0.5, 0.5, 0.2232], ["Ga", 0.6667, 0.8333, 0.2232], ["Ga", 0.5, 0.0, 0.2232], ["Ga", 0.6667, 0.3333, 0.2232], ["Ga", 0.8333, 0.6667, 0.2232], ["Ga", 0.8333, 0.1667, 0.2232], ["N", 0.1667, 0.6667, 0.2369], ["N", 0.3333, 1.0, 0.2369], ["N", 0.1667, 0.1667, 0.2369], ["N", 0.3333, 0.5, 0.2369], ["N", 0.5, 0.8333, 0.2369], ["N", 0.5, 0.3333, 0.2369], ["N", 0.6667, 0.6667, 0.2369], ["N", 0.8333, 1.0, 0.2369], ["N", 0.6667, 0.1667, 0.2369], ["N", 0.8333, 0.5, 0.2369], ["N", 0.0, 0.8333, 0.2369], ["N", 1.0, 0.3333, 0.2369], ["H", 0.3333, 1.0, 0.2589], ["H", 0.1667, 0.1667, 0.2589], ["H", 0.3333, 0.5, 0.2589], ["H", 0.5, 0.8333, 0.2589], ["H", 0.6667, 0.6667, 0.2589], ["H", 0.6667, 0.1667, 0.2589], ["H", 0.8333, 0.5, 0.2589], ["H", 0.0, 0.8333, 0.2589], ["H", 1.0, 0.3333, 0.2589], ["N", 0.1638, 0.3379, 0.6407], ["Nb", 0.218, 0.9112, 0.7838], ["Ta", 0.16, 0.7163, 0.8713], ["O", 0.9931, 0.0441, 0.6431], ["O", 0.9904, 0.149, 0.6892], ["O", 0.7685, 0.8758, 0.7014], ["N", 0.7098, 0.2759, 0.8028], ["O", 0.0372, 0.7438, 0.8474], ["O", 0.0248, 0.8477, 0.7951], ["N", 0.7129, 0.1025, 0.6971], ["N", 0.2267, 0.8455, 0.7484], ["Ta", 0.4461, 0.0938, 0.8672], ["O", 0.2411, 0.7326, 0.9111], ["O", 0.2226, 0.8129, 0.9619], ["O", 0.2499, 0.1094, 0.7804], ["O", 0.7269, 0.0433, 0.9059], ["O", 0.7575, 0.5849, 0.8503], ["O", 0.4163, 0.6777, 0.8108], ["O", 0.5106, 0.3827, 0.8013], ["Ta", 0.3977, 0.7975, 0.9381], ["Nb", 0.6482, 0.1812, 0.6663], ["O", 0.9004, 0.9035, 0.8474], ["N", 0.1459, 0.3578, 0.9588], ["O", 0.4004, 0.9942, 0.8015], ["Nb", 0.8011, 0.9891, 0.9412], ["O", 0.465, 0.4897, 0.8605], ["N", 0.6632, 0.5636, 0.6986], ["O", 0.2297, 0.5743, 0.7574], ["N", 0.9852, 0.6263, 0.8988], ["Ta", 0.5424, 0.6263, 0.89], ["O", 0.6827, 0.8349, 0.9619], ["O", 0.8542, 0.5539, 0.8024], ["N", 0.7332, 0.359, 0.9163], ["Ta", 0.1305, 0.6737, 0.7269], ["O", 0.541, 0.5032, 0.641], ["N", 0.8561, 0.6495, 0.6451], ["Nb", 0.6029, 0.7749, 0.7968], ["O", 0.206, 0.8158, 0.6915], ["O", 0.7392, 0.3787, 0.6882], ["N", 0.4793, 0.0759, 0.9054], ["O", 0.4735, 0.1154, 0.6914], ["O", 0.6015, 0.7667, 0.7569], ["O", 0.7034, 0.5013, 0.9709], ["O", 0.4419, 0.3207, 0.9136], ["Nb", 0.8143, 0.0279, 0.6692], ["O", 0.5843, 0.0553, 0.7587], ["O", 0.3501, 0.4859, 0.9065], ["N", 0.3574, 0.3873, 0.7463], ["O", 0.7791, 0.6651, 0.7456], ["Ta", 0.3063, 0.4991, 0.7244], ["N", 0.9695, 0.0171, 0.9595], ["Nb", 0.6616, 0.4077, 0.8261], ["O", 0.1695, 0.3243, 0.8547], ["Ta", 0.6252, 0.1448, 0.9322], ["Ta", 0.6843, 0.4999, 0.6608], ["O", 0.7089, 0.8748, 0.6443], ["O", 0.6422, 0.7977, 0.8668], ["O", 0.351, 0.6572, 0.9637], ["Ta", 0.2218, 0.5709, 0.8002], ["O", 0.1237, 0.8964, 0.9167], ["O", 0.0189, 0.3658, 0.8996], ["Ta", 0.7844, 0.5227, 0.7236], ["Ta", 0.0431, 0.6937, 0.6615], ["Ta", 0.3354, 0.3081, 0.7827], ["O", 0.8944, 0.9535, 0.9063], ["O", 0.3455, 0.649, 0.6423], ["O", 0.173, 0.573, 0.8526], ["O", 0.6558, 0.3316, 0.6388], ["N", 0.8622, 0.4066, 0.8565], ["N", 0.6863, 0.9628, 0.8043], ["N", 0.0225, 0.413, 0.8098], ["O", 0.009, 0.5204, 0.9576], ["O", 0.5746, 0.0564, 0.846], ["N", 0.1677, 0.2077, 0.9082], ["O", 0.3047, 0.8925, 0.8612], ["Ta", 0.3028, 0.3131, 0.8758], ["N", 0.1803, 0.562, 0.7021], ["Nb", 0.5964, 0.0699, 0.8057], ["O", 0.5051, 0.7548, 0.9138], ["O", 0.4655, 0.4661, 0.961], ["Nb", 0.8859, 0.4144, 0.7858], ["Nb", 0.3008, 0.0034, 0.6717], ["O", 0.4844, 0.0385, 0.6427], ["Ta", 0.302, 0.3495, 0.9392], ["N", 0.8328, 0.1834, 0.9551], ["Nb", 0.6666, 0.7194, 0.7218], ["Ta", 0.8993, 0.7549, 0.8255], ["Ta", 0.199, 0.5054, 0.6618], ["Nb", 0.9953, 0.3579, 0.9391], ["O", 0.9638, 0.6466, 0.7022], ["N", 0.7838, 0.1537, 0.6435], ["N", 0.1691, 0.8581, 0.6411], ["Ta", 0.1504, 0.191, 0.6671], ["O", 0.1987, 0.0697, 0.691], ["O", 0.5753, 0.2407, 0.9605], ["N", 0.673, 0.5839, 0.9077], ["O", 0.2531, 0.377, 0.6908], ["O", 0.9596, 0.5464, 0.749], ["O", 0.3083, 0.1574, 0.8608], ["Nb", 0.8065, 0.4937, 0.884], ["Ta", 0.1173, 0.0516, 0.9322], ["O", 0.4711, 0.6453, 0.7104], ["O", 0.1899, 0.7198, 0.7996], ["Ta", 0.8085, 0.9732, 0.8728], ["O", 0.252, 0.399, 0.7995], ["N", 0.267, 0.1661, 0.9582], ["Ta", 0.001, 0.3549, 0.8546], ["N", 0.5811, 0.2979, 0.8569], ["O", 0.6758, 0.3505, 0.7429], ["N", 0.0524, 0.5377, 0.6447], ["O", 0.2937, 0.1536, 0.6432], ["O", 0.8858, 0.1528, 0.8554], ["Nb", 0.6165, 0.4273, 0.9347], ["O", 0.7208, 0.7091, 0.8071], ["Ta", 0.0615, 0.7209, 0.9364], ["O", 0.9322, 0.7249, 0.9597], ["O", 0.8636, 0.2706, 0.7531], ["N", 0.5292, 0.9746, 0.9572], ["Nb", 0.6972, 0.1856, 0.7339]]}, "structure_after_r2scan": {"lattice_angstrom": [[9.567, 5.524, 0.0], [-9.567, 5.524, 0.0], [0.0, 0.0, 46.545]], "sites_fractional": [["Ga", 0.0039, 0.5022, 0.6037], ["Ga", 0.1681, 0.8381, 0.6011], ["Ga", 0.9976, 0.0044, 0.6033], ["Ga", 0.165, 0.3336, 0.6014], ["Ga", 0.3355, 0.6678, 0.6029], ["Ga", 0.3284, 0.166, 0.6033], ["Ga", 0.5006, 0.5008, 0.6022], ["Ga", 0.6706, 0.8379, 0.6048], ["Ga", 0.4966, 0.0037, 0.6034], ["Ga", 0.6637, 0.3317, 0.5991], ["Ga", 0.8358, 0.669, 0.6033], ["Ga", 0.8276, 0.166, 0.6038], ["N", 0.1695, 0.6691, 0.5887], ["N", 0.3335, 0.0041, 0.5882], ["N", 0.1646, 0.1667, 0.5884], ["N", 0.3353, 0.5017, 0.5887], ["N", 0.5019, 0.837, 0.5909], ["N", 0.4949, 0.3317, 0.5885], ["N", 0.6688, 0.6704, 0.5899], ["N", 0.8323, 0.0031, 0.589], ["N", 0.6635, 0.1651, 0.588], ["N", 0.8358, 0.5012, 0.5891], ["N", 0.9978, 0.8372, 0.5892], ["N", 0.9954, 0.3331, 0.5894], ["Ga", 0.1671, 0.6667, 0.547], ["Ga", 0.3339, 0.0011, 0.5468], ["Ga", 0.1664, 0.1662, 0.5469], ["Ga", 0.3338, 0.5003, 0.5469], ["Ga", 0.5007, 0.8341, 0.5479], ["Ga", 0.4982, 0.3326, 0.5467], ["Ga", 0.6674, 0.6679, 0.5476], ["Ga", 0.8333, 0.0005, 0.5474], ["Ga", 0.6665, 0.1656, 0.5466], ["Ga", 0.8348, 0.5009, 0.547], ["Ga", 0.9993, 0.8342, 0.5472], ["Ga", 0.9986, 0.3331, 0.5473], ["N", 0.0, 0.5, 0.5333], ["N", 0.1667, 0.8333, 0.5333], ["N", 0.0, 0.0, 0.5333], ["N", 0.1667, 0.3333, 0.5333], ["N", 0.3333, 0.6667, 0.5333], ["N", 0.3333, 0.1667, 0.5333], ["N", 0.5, 0.5, 0.5333], ["N", 0.6667, 0.8333, 0.5333], ["N", 0.5, 0.0, 0.5333], ["N", 0.6667, 0.3333, 0.5333], ["N", 0.8333, 0.6667, 0.5333], ["N", 0.8333, 0.1667, 0.5333], ["Ga", 0.0, 0.5, 0.4912], ["Ga", 0.1667, 0.8333, 0.4912], ["Ga", 0.0, 0.0, 0.4912], ["Ga", 0.1667, 0.3333, 0.4912], ["Ga", 0.3333, 0.6667, 0.4912], ["Ga", 0.3333, 0.1667, 0.4912], ["Ga", 0.5, 0.5, 0.4912], ["Ga", 0.6667, 0.8333, 0.4912], ["Ga", 0.5, 0.0, 0.4912], ["Ga", 0.6667, 0.3333, 0.4912], ["Ga", 0.8333, 0.6667, 0.4912], ["Ga", 0.8333, 0.1667, 0.4912], ["N", 0.1667, 0.6667, 0.4775], ["N", 0.3333, 1.0, 0.4775], ["N", 0.1667, 0.1667, 0.4775], ["N", 0.3333, 0.5, 0.4775], ["N", 0.5, 0.8333, 0.4775], ["N", 0.5, 0.3333, 0.4775], ["N", 0.6667, 0.6667, 0.4775], ["N", 0.8333, 1.0, 0.4775], ["N", 0.6667, 0.1667, 0.4775], ["N", 0.8333, 0.5, 0.4775], ["N", 0.0, 0.8333, 0.4775], ["N", 1.0, 0.3333, 0.4775], ["Ga", 0.1667, 0.6667, 0.4354], ["Ga", 0.3333, 1.0, 0.4354], ["Ga", 0.1667, 0.1667, 0.4354], ["Ga", 0.3333, 0.5, 0.4354], ["Ga", 0.5, 0.8333, 0.4354], ["Ga", 0.5, 0.3333, 0.4354], ["Ga", 0.6667, 0.6667, 0.4354], ["Ga", 0.8333, 1.0, 0.4354], ["Ga", 0.6667, 0.1667, 0.4354], ["Ga", 0.8333, 0.5, 0.4354], ["Ga", 0.0, 0.8333, 0.4354], ["Ga", 1.0, 0.3333, 0.4354], ["N", 0.0, 0.5, 0.4217], ["N", 0.1667, 0.8333, 0.4217], ["N", 0.0, 0.0, 0.4217], ["N", 0.1667, 0.3333, 0.4217], ["N", 0.3333, 0.6667, 0.4217], ["N", 0.3333, 0.1667, 0.4217], ["N", 0.5, 0.5, 0.4217], ["N", 0.6667, 0.8333, 0.4217], ["N", 0.5, 0.0, 0.4217], ["N", 0.6667, 0.3333, 0.4217], ["N", 0.8333, 0.6667, 0.4217], ["N", 0.8333, 0.1667, 0.4217], ["Ga", 0.0, 0.5, 0.3796], ["Ga", 0.1667, 0.8333, 0.3796], ["Ga", 0.0, 0.0, 0.3796], ["Ga", 0.1667, 0.3333, 0.3796], ["Ga", 0.3333, 0.6667, 0.3796], ["Ga", 0.3333, 0.1667, 0.3796], ["Ga", 0.5, 0.5, 0.3796], ["Ga", 0.6667, 0.8333, 0.3796], ["Ga", 0.5, 0.0, 0.3796], ["Ga", 0.6667, 0.3333, 0.3796], ["Ga", 0.8333, 0.6667, 0.3796], ["Ga", 0.8333, 0.1667, 0.3796], ["N", 0.1667, 0.6667, 0.3659], ["N", 0.3333, 1.0, 0.3659], ["N", 0.1667, 0.1667, 0.3659], ["N", 0.3333, 0.5, 0.3659], ["N", 0.5, 0.8333, 0.3659], ["N", 0.5, 0.3333, 0.3659], ["N", 0.6667, 0.6667, 0.3659], ["N", 0.8333, 1.0, 0.3659], ["N", 0.6667, 0.1667, 0.3659], ["N", 0.8333, 0.5, 0.3659], ["N", 0.0, 0.8333, 0.3659], ["N", 1.0, 0.3333, 0.3659], ["H", 0.3333, 1.0, 0.3439], ["H", 0.1667, 0.1667, 0.3439], ["H", 0.3333, 0.5, 0.3439], ["H", 0.5, 0.8333, 0.3439], ["H", 0.6667, 0.6667, 0.3439], ["H", 0.6667, 0.1667, 0.3439], ["H", 0.8333, 0.5, 0.3439], ["H", 0.0, 0.8333, 0.3439], ["H", 1.0, 0.3333, 0.3439], ["Ga", 0.0024, 0.5016, 0.0016], ["Ga", 0.1745, 0.832, 0.0008], ["Ga", 0.9976, 0.9986, 0.0001], ["Ga", 0.164, 0.3321, 0.0006], ["Ga", 0.3356, 0.6625, 0.0033], ["Ga", 0.3282, 0.1637, 0.9976], ["Ga", 0.5017, 0.4956, 0.0004], ["Ga", 0.6662, 0.8292, 0.0024], ["Ga", 0.5055, 0.9984, 0.9984], ["Ga", 0.6621, 0.3362, 0.9979], ["Ga", 0.8331, 0.6559, 0.9961], ["Ga", 0.8317, 0.1672, 0.9991], ["N", 0.1689, 0.6638, 0.015], ["N", 0.3391, 0.0023, 0.0123], ["N", 0.1635, 0.1656, 0.014], ["N", 0.3337, 0.4946, 0.0146], ["N", 0.5013, 0.8321, 0.015], ["N", 0.4943, 0.3266, 0.0137], ["N", 0.6698, 0.6634, 0.0131], ["N", 0.8316, 0.0012, 0.0141], ["N", 0.6677, 0.1686, 0.0128], ["N", 0.8375, 0.4971, 0.0145], ["N", 0.0036, 0.8328, 0.0127], ["N", 0.9981, 0.3321, 0.0136], ["Ga", 0.1663, 0.6662, 0.0566], ["Ga", 0.3348, 0.0014, 0.055], ["Ga", 0.1666, 0.1664, 0.0556], ["Ga", 0.3335, 0.4986, 0.0562], ["Ga", 0.5006, 0.8343, 0.0564], ["Ga", 0.4991, 0.3317, 0.0553], ["Ga", 0.6678, 0.6657, 0.0554], ["Ga", 0.8337, 0.0011, 0.0559], ["Ga", 0.6669, 0.1675, 0.0549], ["Ga", 0.8334, 0.4999, 0.0557], ["Ga", 0.9999, 0.8328, 0.0549], ["Ga", 0.9994, 0.3329, 0.0558], ["N", 0.0, 0.5, 0.0695], ["N", 0.1667, 0.8333, 0.0695], ["N", 0.0, 0.0, 0.0695], ["N", 0.1667, 0.3333, 0.0695], ["N", 0.3333, 0.6667, 0.0695], ["N", 0.3333, 0.1667, 0.0695], ["N", 0.5, 0.5, 0.0695], ["N", 0.6667, 0.8333, 0.0695], ["N", 0.5, 0.0, 0.0695], ["N", 0.6667, 0.3333, 0.0695], ["N", 0.8333, 0.6667, 0.0695], ["N", 0.8333, 0.1667, 0.0695], ["Ga", 0.0, 0.5, 0.1116], ["Ga", 0.1667, 0.8333, 0.1116], ["Ga", 0.0, 0.0, 0.1116], ["Ga", 0.1667, 0.3333, 0.1116], ["Ga", 0.3333, 0.6667, 0.1116], ["Ga", 0.3333, 0.1667, 0.1116], ["Ga", 0.5, 0.5, 0.1116], ["Ga", 0.6667, 0.8333, 0.1116], ["Ga", 0.5, 0.0, 0.1116], ["Ga", 0.6667, 0.3333, 0.1116], ["Ga", 0.8333, 0.6667, 0.1116], ["Ga", 0.8333, 0.1667, 0.1116], ["N", 0.1667, 0.6667, 0.1254], ["N", 0.3333, 1.0, 0.1254], ["N", 0.1667, 0.1667, 0.1254], ["N", 0.3333, 0.5, 0.1254], ["N", 0.5, 0.8333, 0.1254], ["N", 0.5, 0.3333, 0.1254], ["N", 0.6667, 0.6667, 0.1254], ["N", 0.8333, 1.0, 0.1254], ["N", 0.6667, 0.1667, 0.1254], ["N", 0.8333, 0.5, 0.1254], ["N", 0.0, 0.8333, 0.1254], ["N", 1.0, 0.3333, 0.1254], ["Ga", 0.1667, 0.6667, 0.1674], ["Ga", 0.3333, 1.0, 0.1674], ["Ga", 0.1667, 0.1667, 0.1674], ["Ga", 0.3333, 0.5, 0.1674], ["Ga", 0.5, 0.8333, 0.1674], ["Ga", 0.5, 0.3333, 0.1674], ["Ga", 0.6667, 0.6667, 0.1674], ["Ga", 0.8333, 1.0, 0.1674], ["Ga", 0.6667, 0.1667, 0.1674], ["Ga", 0.8333, 0.5, 0.1674], ["Ga", 0.0, 0.8333, 0.1674], ["Ga", 1.0, 0.3333, 0.1674], ["N", 0.0, 0.5, 0.1811], ["N", 0.1667, 0.8333, 0.1811], ["N", 0.0, 0.0, 0.1811], ["N", 0.1667, 0.3333, 0.1811], ["N", 0.3333, 0.6667, 0.1811], ["N", 0.3333, 0.1667, 0.1811], ["N", 0.5, 0.5, 0.1811], ["N", 0.6667, 0.8333, 0.1811], ["N", 0.5, 0.0, 0.1811], ["N", 0.6667, 0.3333, 0.1811], ["N", 0.8333, 0.6667, 0.1811], ["N", 0.8333, 0.1667, 0.1811], ["Ga", 0.0, 0.5, 0.2232], ["Ga", 0.1667, 0.8333, 0.2232], ["Ga", 0.0, 0.0, 0.2232], ["Ga", 0.1667, 0.3333, 0.2232], ["Ga", 0.3333, 0.6667, 0.2232], ["Ga", 0.3333, 0.1667, 0.2232], ["Ga", 0.5, 0.5, 0.2232], ["Ga", 0.6667, 0.8333, 0.2232], ["Ga", 0.5, 0.0, 0.2232], ["Ga", 0.6667, 0.3333, 0.2232], ["Ga", 0.8333, 0.6667, 0.2232], ["Ga", 0.8333, 0.1667, 0.2232], ["N", 0.1667, 0.6667, 0.2369], ["N", 0.3333, 1.0, 0.2369], ["N", 0.1667, 0.1667, 0.2369], ["N", 0.3333, 0.5, 0.2369], ["N", 0.5, 0.8333, 0.2369], ["N", 0.5, 0.3333, 0.2369], ["N", 0.6667, 0.6667, 0.2369], ["N", 0.8333, 1.0, 0.2369], ["N", 0.6667, 0.1667, 0.2369], ["N", 0.8333, 0.5, 0.2369], ["N", 0.0, 0.8333, 0.2369], ["N", 1.0, 0.3333, 0.2369], ["H", 0.3333, 1.0, 0.2589], ["H", 0.1667, 0.1667, 0.2589], ["H", 0.3333, 0.5, 0.2589], ["H", 0.5, 0.8333, 0.2589], ["H", 0.6667, 0.6667, 0.2589], ["H", 0.6667, 0.1667, 0.2589], ["H", 0.8333, 0.5, 0.2589], ["H", 0.0, 0.8333, 0.2589], ["H", 1.0, 0.3333, 0.2589], ["N", 0.1617, 0.3343, 0.6415], ["Nb", 0.2298, 0.8872, 0.7861], ["Ta", 0.1638, 0.6894, 0.8728], ["O", 0.9897, 0.0375, 0.643], ["O", 0.9815, 0.1324, 0.6898], ["O", 0.762, 0.8595, 0.7018], ["N", 0.7244, 0.2548, 0.8028], ["O", 0.032, 0.7079, 0.8503], ["O", 0.0411, 0.829, 0.799], ["N", 0.7043, 0.0855, 0.6972], ["N", 0.2298, 0.8183, 0.7504], ["Ta", 0.4483, 0.0643, 0.8664], ["O", 0.2486, 0.7223, 0.9122], ["O", 0.2281, 0.8076, 0.9628], ["O", 0.2625, 0.0829, 0.7805], ["O", 0.7305, 0.0295, 0.9052], ["O", 0.7591, 0.559, 0.8505], ["O", 0.4269, 0.6438, 0.8133], ["O", 0.5235, 0.3634, 0.7982], ["Ta", 0.4069, 0.7922, 0.9382], ["Nb", 0.6466, 0.1726, 0.6667], ["O", 0.9022, 0.8786, 0.8491], ["N", 0.1432, 0.3462, 0.9587], ["O", 0.4112, 0.9748, 0.8049], ["Nb", 0.8051, 0.9797, 0.9408], ["O", 0.4702, 0.4694, 0.8613], ["N", 0.6586, 0.5453, 0.6988], ["O", 0.2341, 0.5338, 0.7608], ["N", 0.9946, 0.6014, 0.9017], ["Ta", 0.5421, 0.6116, 0.89], ["O", 0.6842, 0.8302, 0.9624], ["O", 0.8676, 0.5314, 0.8027], ["N", 0.7338, 0.3478, 0.9163], ["Ta", 0.1225, 0.6672, 0.7245], ["O", 0.5373, 0.4969, 0.6411], ["N", 0.8508, 0.6452, 0.6446], ["Nb", 0.6098, 0.7476, 0.7982], ["O", 0.1919, 0.8128, 0.6921], ["O", 0.7398, 0.37, 0.6873], ["N", 0.4837, 0.058, 0.905], ["O", 0.4685, 0.1052, 0.6914], ["O", 0.6009, 0.7423, 0.7585], ["O", 0.7048, 0.4959, 0.9704], ["O", 0.4453, 0.3113, 0.9131], ["Nb", 0.8065, 0.0133, 0.67], ["O", 0.5916, 0.0307, 0.7611], ["O", 0.3506, 0.4745, 0.9066], ["N", 0.3612, 0.3637, 0.7449], ["O", 0.7702, 0.6386, 0.7459], ["Ta", 0.3027, 0.4764, 0.7263], ["N", 0.9731, 0.0124, 0.9594], ["Nb", 0.6679, 0.3862, 0.8248], ["O", 0.1767, 0.3035, 0.8558], ["Ta", 0.6269, 0.1379, 0.9328], ["Ta", 0.6801, 0.492, 0.6605], ["O", 0.7024, 0.8654, 0.644], ["O", 0.6407, 0.7796, 0.866], ["O", 0.3573, 0.653, 0.9642], ["Ta", 0.233, 0.5429, 0.8019], ["O", 0.1242, 0.8826, 0.9165], ["O", 0.0208, 0.3425, 0.9003], ["Ta", 0.7789, 0.4989, 0.7239], ["Ta", 0.0348, 0.6889, 0.6612], ["Ta", 0.3444, 0.2813, 0.7814], ["O", 0.8948, 0.9383, 0.9062], ["O", 0.3394, 0.6423, 0.6428], ["O", 0.1828, 0.5486, 0.8551], ["O", 0.6501, 0.3228, 0.6389], ["N", 0.8691, 0.3835, 0.8583], ["N", 0.6922, 0.9363, 0.8064], ["N", 0.0325, 0.3904, 0.8112], ["O", 0.0112, 0.513, 0.9593], ["O", 0.59, 0.0354, 0.8483], ["N", 0.1735, 0.1952, 0.9082], ["O", 0.3068, 0.8655, 0.8615], ["Ta", 0.3136, 0.2915, 0.876], ["N", 0.1857, 0.56, 0.7037], ["Nb", 0.608, 0.0485, 0.8074], ["O", 0.5126, 0.7445, 0.9145], ["O", 0.4622, 0.4517, 0.9612], ["Nb", 0.8982, 0.3944, 0.7858], ["Nb", 0.2991, 0.0019, 0.6713], ["O", 0.481, 0.0324, 0.6426], ["Ta", 0.2992, 0.3412, 0.9387], ["N", 0.8326, 0.1752, 0.9551], ["Nb", 0.6616, 0.6995, 0.7221], ["Ta", 0.9054, 0.7361, 0.8275], ["Ta", 0.1939, 0.5006, 0.6627], ["Nb", 0.9937, 0.351, 0.9389], ["O", 0.9534, 0.637, 0.7016], ["N", 0.7824, 0.1475, 0.6442], ["N", 0.167, 0.8513, 0.6411], ["Ta", 0.1429, 0.1818, 0.6676], ["O", 0.1974, 0.0674, 0.6914], ["O", 0.5755, 0.2334, 0.9604], ["N", 0.6763, 0.5763, 0.9079], ["O", 0.2345, 0.36, 0.692], ["O", 0.9557, 0.525, 0.7468], ["O", 0.3106, 0.1311, 0.862], ["Nb", 0.8188, 0.4791, 0.8837], ["Ta", 0.1216, 0.0403, 0.9322], ["O", 0.4675, 0.6238, 0.7118], ["O", 0.207, 0.696, 0.8016], ["Ta", 0.8052, 0.9559, 0.8731], ["O", 0.2602, 0.3641, 0.8003], ["N", 0.2688, 0.1551, 0.9582], ["Ta", 0.0114, 0.3332, 0.8546], ["N", 0.5791, 0.268, 0.8537], ["O", 0.6738, 0.3226, 0.7425], ["N", 0.0474, 0.5327, 0.6453], ["O", 0.2903, 0.1479, 0.6432], ["O", 0.8936, 0.1327, 0.8545], ["Nb", 0.6194, 0.4212, 0.9343], ["O", 0.733, 0.6851, 0.8068], ["Ta", 0.0674, 0.7127, 0.9374], ["O", 0.9369, 0.7186, 0.9602], ["O", 0.8724, 0.25, 0.7531], ["N", 0.5321, 0.9699, 0.9581], ["Nb", 0.7008, 0.1622, 0.7358]]}, "definitions": "The barrier for holes is the channel's valence edge less the insulator's, and that for electrons is the insulator's conduction edge less the channel's. By our own rule, the glass's valence edge passes over one filled level for every 20 anions, which in oxides usually puts it 0.2 to 0.7 eV under the highest, and with nitrogen can put it further. Its conduction edge passes over up to as many empty levels that are spread over fewer than ten atoms.", "run_times": ["r²SCAN and HSE06 on the channel's crystal (4 atoms): 11 s on 16 vCPUs (Intel Xeon).", "melt, quench and vibrations of the glass with PET-MAD, 6 runs (95 atoms): 1,783 to 2,959 s each on 4 vCPUs (AMD EPYC).", "r²SCAN relaxation of the glass in the DFT code, 6 runs (95 atoms): 259 to 1,347 s each on 16 vCPUs (Intel Xeon).", "levels of the glass in the DFT code, once with HSE06 and twice with dielectric-dependent PBE0, 6 runs (95 atoms): 275 to 413 s each on 16 vCPUs (Intel Xeon).", "melt and quench of the insulator on the channel with PET-MAD, 10 runs (287 atoms): 957 to 2,280 s each on 16 vCPUs (AMD EPYC, Intel Xeon).", "r²SCAN relaxation of the stack in the DFT code, 10 runs (377 atoms): 342 to 1,362 s each on 16 vCPUs (Intel Xeon)."]}